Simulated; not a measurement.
{"formula": "TiS2", "space_group": "Fd-3m", "property": "Seebeck coefficient against doping and temperature", "of": {"carriers": "holes"}, "method": {"name": "Boltzmann equation at a constant relaxation time, on HSE06's bands with spin–orbit coupling", "program": "The DFT code and BoltzTraP2 26.3.1", "known_error": "In our tests on five undoped semimetals at 300 K, it had the wrong sign in two, and missed the measured coefficients by 8 to 79 μV/K, while it gave another, Fe₂VAl, a false gap of about 1 eV. In later tests with the DFT code on ScAs and WSi₂, whose bands overlap by over 1 eV, it had the right signs, and missed their small coefficients by up to 7 μV/K. In our tests on 16 doped crystals with gaps under 1 eV in r²SCAN, it missed 66 measured coefficients by 20 μV/K in the median, and nine in ten by under 70. Our tests had bands that were fitted to HSE06's levels at fewer k-points."}, "notes": ["The undoped values hang on the gap, and the coefficient above all on the assumption that electrons and holes have the same relaxation time.", "Each mass is that of one parabolic band with as many holes and the same conductivity or Seebeck coefficient. Those are of the holes alone, and count the undoped crystal's own among them.", "While one sign of carrier conducts, the coefficient depends on how the relaxation time changes with energy, and not on its length. The second set of values has scattering in proportion to the density of states, which in doped crystals missed measurements by more, nearly always falling short, and sometimes had the wrong sign.", "Doping only moves the Fermi level in the static crystal's bands, which is crude at 10²¹ per cm³. Phonon drag and polarons are left out, and whether the crystal can be so doped or so heated isn't calculated.", "The remaining notes are on the crystal's structure and ground state.", "A real form can lie above another if it is made at high pressure or temperature. DFT can also misrank two forms, as r²SCAN puts rutile above anatase, and hcp Co above bcc."], "caution": "Some of these results are doubtful; see the notes after them.", "values": {"net_doping_per_cm3": [1e+18, 1e+19, 1e+20, 1e+21], "seebeck_coefficient_microvolt_per_K": {"300 K": [386, 229, 100, 44], "600 K": [-10, 226, 190, 84], "900 K": [-19, 51, 230, 119]}, "seebeck_coefficient_with_scattering_by_density_of_states_microvolt_per_K": {"300 K": [306, 158, 31, 19], "600 K": [-100, 92, 90, 36], "900 K": [-97, -64, 100, 52]}, "conductivity_over_relaxation_time_1e18_per_ohm_m_s": {"300 K": [0.07, 0.64, 4.9, 38], "600 K": [0.48, 0.67, 4.5, 37], "900 K": [1.8, 1.8, 4.4, 36]}, "undoped_seebeck_coefficient_microvolt_per_K": {"300 K": -78, "600 K": -51, "900 K": -27}, "undoped_seebeck_coefficient_with_scattering_by_density_of_states_microvolt_per_K": {"300 K": -161, "600 K": -123, "900 K": -100}, "undoped_conductivity_over_relaxation_time_1e18_per_ohm_m_s": {"300 K": 0.023, "600 K": 0.49, "900 K": 1.8}, "undoped_carriers_of_each_sign_per_cm3": {"300 K": 1.4e+17, "600 K": 3.8e+18, "900 K": 1.7e+19}, "fermi_level_below_the_valence_band_top_eV": {"300 K": [-0.06, 0.01, 0.11, 0.33], "600 K": [-0.11, -0.06, 0.07, 0.32], "900 K": [-0.13, -0.11, 0.02, 0.3]}, "conductivity_mass_in_electron_masses": {"300 K": [0.42, 0.44, 0.58, 0.75], "600 K": [0.55, 0.56, 0.62, 0.76], "900 K": [0.64, 0.65, 0.67, 0.78]}, "seebeck_mass_in_electron_masses": {"300 K": [0.55, 0.57, 0.78, 1.5], "600 K": [0.79, 0.8, 0.96, 1.5], "900 K": [1.0, 1.1, 1.1, 1.5]}, "highest_power_factor_over_relaxation_time_1e10_W_per_m_K2_s": {"300 K": 7.5, "600 K": 27, "900 K": 51}, "doping_at_that_power_factor_per_cm3": {"300 K": 7e+20, "600 K": 1e+21, "900 K": 1e+21}, "seebeck_coefficient_at_that_power_factor_microvolt_per_K": {"300 K": 51, "600 K": 86, "900 K": 119}, "with_a_coefficient_of_at_least_100_microvolt_per_K": {"highest_power_factor_over_relaxation_time_1e10_W_per_m_K2_s": {"300 K": 4.9, "600 K": 26}, "doping_at_that_power_factor_per_cm3": {"300 K": 1e+20, "600 K": 7e+20}, "seebeck_coefficient_at_that_power_factor_microvolt_per_K": {"300 K": 100, "600 K": 100}}, "gap_of_these_bands_eV": 0.21}, "structure": {"origin_choice": 2, "cell": {"a": 9.813}, "sites": [["Ti", "16c", 0, 0, 0], ["S", "32e", 0.2473, 0.2473, 0.2473]], "relaxed_in": "r²SCAN", "starting_structure": "a calculated one from the Materials Project"}, "ground_state": {"method": "r²SCAN", "program": "dft", "energy_above_hull_meV_per_atom": 17, "magnetic_order": "none"}, "notes_on_the_results": {"notes": ["HSE06's levels were calculated at every k-point. A rough fit to them, from r²SCAN's bands, served only to choose the first of those k-points.", "The bands have a gap of 0.21 eV, against a gap of 0.02 eV in r²SCAN with spin–orbit coupling. HSE06 was made self-consistent on a thin k-mesh, which can widen a narrow gap by about 0.05 eV.", "Within 0.3 eV of their top, the valence bands have maxima at Γ (one valley, shared by 2 bands) and at Γ (one valley, 0.13 eV lower).", "The sums count the calculated bands' states within 1.2 eV of the band edges, with BoltzTraP2's limit on the Fermi function's argument (fd._FD_XMAX) set to 60. For the second set, our script finds the mean squared velocity at each energy in bins of 0.005 meV, on up to eight randomly shifted k-meshes.", "BoltzTraP2 interpolated the bands from 44 k-points that symmetry leaves distinct, and misses further points near the edges by about 1 meV. As a check, the sums were repeated with those further points in the interpolation, and on a coarser mesh of the interpolated bands, each time with other random shifts. That changes the given tables of Seebeck coefficients and conductivities by 1% or less, with a coefficient's size taken as at least 86 μV/K and at most 500.", "If the real crystal has a gap, even HSE06 may leave it too narrow or closed, since the structure was relaxed without one, which can move the bonds that set it.", "The undoped crystal's own electrons and holes change the coefficient by 10 μV/K or more up to 10¹⁸ per cm³ at 300 K, up to 10¹⁹ at 600 K and up to 10²⁰ at 900 K, and the second set's often at heavier doping and lower temperature too. Those values, of which some even have their sign reversed, hang on the gap, and on giving electrons and holes the same relaxation time.", "The highest power factor is sought among the dopings of 10¹⁷ to 10²¹ per cm³ that give the coefficient the carriers' own sign, and leave the Fermi level within 0.5 eV of the gap. At 900 K it is still rising at one of those limits. At 300 and 600 K its coefficient is under 100 μV/K in size, so the carriers' own conduction of heat would leave a poor thermoelectric.", "The remaining notes are on the crystal's structure and ground state.", "The crystal lies 17 meV per atom above another structure of this formula, one from the Materials Project in space group P-3m1.", "The ground state's bands, in r²SCAN, touch or overlap only slightly, and that functional can close a real gap."]}, "run_times": {"this_property": ["r²SCAN+SOC single point with band energies, 5 runs (12 atoms, 6×6×6 k-mesh): from 8 s (bands at 3 k-points) to 20 s (bands at 48 k-points) on 16 vCPUs (AMD EPYC), summing to 59 s.", "Gaussian-process model of a hybrid's correction to the bands, 4 runs: 1 to 2 s each on 4 vCPUs (AMD EPYC), summing to 5 s.", "HSE06+SOC single point with band energies, 4 runs (12 atoms, 16 k-points, light settings): from 94 s (bands at 10 k-points) to 8.0 min (bands at 68 k-points) on 16 vCPUs, summing to 14 min.", "BoltzTraP2, band interpolation and Boltzmann transport, 3 runs (12 atoms, 6 bands): from 8 s (68 irreducible k-points) to 22 s (44 irreducible k-points) on 4 vCPUs (AMD EPYC), summing to 40 s.", "BoltzTraP2, band interpolation and search for valleys (12 atoms, 6 bands, 44 irreducible k-points): 2 s on 4 vCPUs (AMD EPYC).", "Together these used 4.1 vCPU-hours."]}}